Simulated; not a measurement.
{"material": "TiAl(101) on B-ended TiB₂(0001) (aluminium diboride structure)", "family": "metal films on borides", "design": {"metal": "TiAl(101)", "substrate": "TiB2(0001):B"}, "interface": "TiAl(101) on B-ended TiB₂(0001) (aluminium diboride structure)", "metal_structure": "L1₀", "model": "A clean film on a clean face, at 0 K. It is strained to a common cell with at least six of its atoms to a layer, and never to a smaller one or a multiple of that, even where the two lattices match, so it usually meets the face at many different sites. The work of adhesion is the work to part them, or twice the metal's surface energy if that is less. The contact angle follows from it by the Young–Dupré equation.", "method": "r²SCAN+rVV10 with PAW at 450 eV, in the DFT code. The learned potential PET-MAD searched for the face's reconstruction and the film's placing, and DFT relaxed the lowest that it found, with the ceramic's lower half held and the film's outer layers rigid. There is no dipole correction. Each material's crystal and surface energy, and an insulator's band edges, were calculated once beforehand, and aren't among this design's timed runs.", "check_against_measurements": {"summary": "The work of adhesion was compared with published wetting, mostly read at second hand (Samsonov 1973, Passerone 2006 and 2007, and others). Nearly all is of liquid drops, whose works were divided by 0.78, the median ratio of the liquids' measured tensions to the calculated surface energies. On 18 pairs, changes were 1.21 J/m² off, against 1.36 for predicting none. All 18 were calculated to wet fully, though 13 were measured at over 90°, perhaps on oxidised faces. Each value is then twice the metal's surface energy, whatever the substrate. With one disputed pair, Cu on TiB₂, the method is no better than predicting no change. The height is unchecked. Those pairs are all on TiB₂, ZrB₂ and HfB₂, so the other borides are unchecked, as are films of Sb, Bi and compounds.", "properties": {"work of adhesion": {"bar": "missed, with an error in a change of 1.21 J/m² where at most 0.45 was allowed, and 55% of signs right where 80% were needed", "least_change_taken_as_resolved": "1.3 J/m²"}}}, "warnings": ["The film is perfectly ordered, and none of its elements is let gather at a face. Its contact angle is only formal."], "work_of_adhesion_J_per_m2": 4.09, "work_to_part_J_per_m2": 5.24, "work_to_part_before_sides_relax_J_per_m2": 6.02, "work_to_part_by_PET_MAD_J_per_m2": 4.34, "given_back_as_sides_relax_J_per_m2": {"film": 0.62, "ceramic": 0.15}, "contact_angle_degrees": 0, "metal_surface_energy_J_per_m2": 2.05, "ceramic_surface_energy_mean_of_both_faces_J_per_m2": 4.68, "first_layer_above_highest_ceramic_atom_angstrom": 1.88, "first_layer_to_nearest_ceramic_atom": {"Al–Ti": {"least_angstrom": 3.95, "mean_angstrom": 3.98, "film_atoms": 6, "film_atoms_near_the_least": 6, "near_means_within_angstrom": 0.35}, "Al–B": {"least_angstrom": 2.22, "mean_angstrom": 2.24, "film_atoms": 6, "film_atoms_near_the_least": 6, "near_means_within_angstrom": 0.35}, "Ti–Ti": {"least_angstrom": 3.23, "mean_angstrom": 3.48, "film_atoms": 6, "film_atoms_near_the_least": 4, "near_means_within_angstrom": 0.35}, "Ti–B": {"least_angstrom": 2.24, "mean_angstrom": 2.3, "film_atoms": 6, "film_atoms_near_the_least": 6, "near_means_within_angstrom": 0.35}}, "in_the_top_angstrom_of_a_cell_of_the_bare_face": "2 B", "area_angstrom2": 79.1, "film_principal_strains": [0.0212, -0.0672], "angle_as_laid_between_film_shortest_in_plane_bond_and_face_shortest_repeat_degrees": 30.0, "k_mesh": [5, 2, 1], "crystals": ["TiAl is indexed in P4/mmm, with a = 2.806 Å, c = 4.057 Å, as DFT relaxed it. It started from the Materials Project's entry mp-1953, which PET-MAD relaxed first."], "structure_relaxed_by_PET_MAD": {"cell_angstrom": [[0.0, 5.235, 0.0], [-15.113, 0.0, 0.0], [0.0, 0.0, 27.942]], "elements": ["Ti", "Ti", "Ti", "Ti", "Ti", "Ti", "Ti", "Ti", "Ti", "Ti", "B", "B", "B", "B", "B", "B", "B", "B", "B", "B", "B", "B", "B", "B", "B", "B", "B", "B", "B", "B", "Ti", "Ti", "Ti", "Ti", "Ti", "Ti", "Ti", "Ti", "Ti", "Ti", "B", "B", "B", "B", "B", "B", "B", "B", "B", "B", "B", "B", "B", "B", "B", "B", "B", "B", "B", "B", "Ti", "Ti", "Ti", "Ti", "Ti", "Ti", "Ti", "Ti", "Ti", "Ti", "B", "B", "B", "B", "B", "B", "B", "B", "B", "B", "B", "B", "B", "B", "B", "B", "B", "B", "B", "B", "Ti", "Ti", "Ti", "Ti", "Ti", "Ti", "Al", "Al", "Al", "Al", "Al", "Al", "Ti", "Ti", "Ti", "Ti", "Ti", "Ti", "Al", "Al", "Al", "Al", "Al", "Al", "Ti", "Ti", "Ti", "Ti", "Ti", "Ti", "Al", "Al", "Al", "Al", "Al", "Al", "Ti", "Ti", "Ti", "Ti", "Ti", "Ti", "Al", "Al", "Al", "Al", "Al", "Al"], "positions_angstrom": [[-12.09, 0.0, 5.5], [-13.601, 2.618, 5.5], [-9.067, 0.0, 5.5], [-10.579, 2.618, 5.5], [-6.045, 0.0, 5.5], [-7.556, 2.618, 5.5], [-3.022, 0.0, 5.5], [-4.534, 2.618, 5.5], [-15.112, 0.0, 5.5], [-1.511, 2.618, 5.5], [-12.09, 1.745, 7.03], [-13.601, 4.363, 7.03], [-9.068, 1.745, 7.03], [-10.579, 4.363, 7.03], [-6.045, 1.745, 7.03], [-7.556, 4.363, 7.03], [-3.022, 1.745, 7.03], [-4.534, 4.363, 7.03], [0.0, 1.745, 7.03], [-1.511, 4.363, 7.03], [-10.579, 0.873, 7.03], [-12.09, 3.49, 7.03], [-7.556, 0.873, 7.03], [-9.068, 3.49, 7.03], [-4.534, 0.873, 7.03], [-6.045, 3.49, 7.03], [-1.511, 0.873, 7.03], [-3.022, 3.49, 7.03], [-13.601, 0.873, 7.03], [0.0, 3.49, 7.03], [-12.09, 0.0, 8.648], [-13.601, 2.618, 8.648], [-9.068, 0.0, 8.648], [-10.579, 2.618, 8.648], [-6.045, 0.0, 8.648], [-7.556, 2.618, 8.648], [-3.022, 0.0, 8.648], [-4.534, 2.618, 8.648], [0.0, 0.0, 8.648], [-1.511, 2.618, 8.648], [-12.089, 1.745, 10.245], [-13.599, 4.361, 10.247], [-9.069, 1.744, 10.249], [-10.579, 4.363, 10.244], [-6.045, 1.744, 10.261], [-7.555, 4.363, 10.262], [-3.018, 1.745, 10.27], [-4.535, 4.363, 10.272], [0.001, 1.746, 10.263], [-1.509, 4.362, 10.26], [-10.579, 0.873, 10.244], [-12.089, 3.49, 10.245], [-7.555, 0.872, 10.261], [-9.069, 3.492, 10.248], [-4.535, 0.872, 10.271], [-6.045, 3.491, 10.26], [-1.509, 0.873, 10.26], [-3.018, 3.49, 10.269], [-13.599, 0.874, 10.246], [0.0, 3.489, 10.263], [-12.094, 0.0, 11.86], [-13.593, 2.617, 11.859], [-9.078, -0.0, 11.855], [-10.574, 2.618, 11.861], [-6.053, 0.001, 11.915], [-7.579, 2.618, 11.865], [-3.023, 0.0, 11.878], [-4.526, 2.618, 11.876], [0.03, 0.0, 11.867], [-1.5, 2.618, 11.914], [-12.093, 1.738, 13.451], [-13.554, 4.376, 13.443], [-9.106, 1.754, 13.45], [-10.575, 4.362, 13.444], [-6.067, 1.753, 13.42], [-7.582, 4.338, 13.532], [-2.988, 1.731, 13.537], [-4.56, 4.342, 13.549], [0.034, 1.714, 13.556], [-1.489, 4.368, 13.424], [-10.575, 0.874, 13.444], [-12.093, 3.497, 13.452], [-7.583, 0.896, 13.53], [-9.105, 3.48, 13.451], [-4.559, 0.891, 13.549], [-6.066, 3.482, 13.421], [-1.487, 0.866, 13.425], [-2.99, 3.502, 13.536], [-13.554, 0.858, 13.442], [0.033, 3.52, 13.558], [-10.829, 2.618, 15.076], [-6.185, 2.618, 15.553], [-16.511, 2.614, 15.198], [-11.776, 5.236, 15.158], [-6.162, 5.234, 15.187], [-16.45, 5.232, 15.549], [-8.633, 3.955, 15.568], [-3.785, 3.933, 15.632], [-14.02, 3.899, 15.583], [-8.63, 1.287, 15.567], [-3.785, 1.303, 15.632], [-14.02, 1.337, 15.58], [-7.914, 2.617, 17.831], [-2.867, 2.618, 17.804], [-12.866, 2.618, 17.699], [-7.832, 5.236, 17.792], [-2.868, 5.235, 17.874], [-12.996, 5.234, 17.784], [-10.419, 3.943, 17.681], [-5.382, 3.935, 17.826], [-15.487, 3.913, 17.807], [-10.419, 1.292, 17.681], [-5.383, 1.302, 17.827], [-15.487, 1.322, 17.805], [-9.496, 2.62, 20.134], [-4.458, 2.62, 20.134], [-14.533, 2.62, 20.134], [-9.496, 5.237, 20.134], [-4.458, 5.237, 20.134], [-14.533, 5.237, 20.134], [-12.014, 3.928, 20.134], [-6.977, 3.928, 20.134], [-17.052, 3.928, 20.134], [-12.014, 1.311, 20.134], [-6.977, 1.311, 20.134], [-17.052, 1.311, 20.134], [-11.126, 2.62, 22.442], [-6.088, 2.62, 22.442], [-16.163, 2.62, 22.442], [-11.126, 5.237, 22.442], [-6.088, 5.237, 22.442], [-16.163, 5.237, 22.442], [-8.607, 3.928, 22.442], [-3.569, 3.928, 22.442], [-13.644, 3.928, 22.442], [-8.607, 1.311, 22.442], [-3.569, 1.311, 22.442], [-13.644, 1.311, 22.442]]}, "structure_relaxed_by_DFT": {"cell_angstrom": [[0.0, 5.235, 0.0], [-15.113, 0.0, 0.0], [0.0, 0.0, 27.942]], "elements": ["Ti", "Ti", "Ti", "Ti", "Ti", "Ti", "Ti", "Ti", "Ti", "Ti", "B", "B", "B", "B", "B", "B", "B", "B", "B", "B", "B", "B", "B", "B", "B", "B", "B", "B", "B", "B", "Ti", "Ti", "Ti", "Ti", "Ti", "Ti", "Ti", "Ti", "Ti", "Ti", "B", "B", "B", "B", "B", "B", "B", "B", "B", "B", "B", "B", "B", "B", "B", "B", "B", "B", "B", "B", "Ti", "Ti", "Ti", "Ti", "Ti", "Ti", "Ti", "Ti", "Ti", "Ti", "B", "B", "B", "B", "B", "B", "B", "B", "B", "B", "B", "B", "B", "B", "B", "B", "B", "B", "B", "B", "Ti", "Ti", "Ti", "Ti", "Ti", "Ti", "Al", "Al", "Al", "Al", "Al", "Al", "Ti", "Ti", "Ti", "Ti", "Ti", "Ti", "Al", "Al", "Al", "Al", "Al", "Al", "Ti", "Ti", "Ti", "Ti", "Ti", "Ti", "Al", "Al", "Al", "Al", "Al", "Al", "Ti", "Ti", "Ti", "Ti", "Ti", "Ti", "Al", "Al", "Al", "Al", "Al", "Al"], "positions_angstrom": [[-12.09, 0.0, 5.5], [-13.601, 2.618, 5.5], [-9.067, 0.0, 5.5], [-10.579, 2.618, 5.5], [-6.045, 0.0, 5.5], [-7.556, 2.618, 5.5], [-3.022, 0.0, 5.5], [-4.534, 2.618, 5.5], [-15.112, 0.0, 5.5], [-1.511, 2.618, 5.5], [-12.09, 1.745, 7.03], [-13.601, 4.363, 7.03], [-9.068, 1.745, 7.03], [-10.579, 4.363, 7.03], [-6.045, 1.745, 7.03], [-7.556, 4.363, 7.03], [-3.022, 1.745, 7.03], [-4.534, 4.363, 7.03], [0.0, 1.745, 7.03], [-1.511, 4.363, 7.03], [-10.579, 0.873, 7.03], [-12.09, 3.49, 7.03], [-7.556, 0.873, 7.03], [-9.068, 3.49, 7.03], [-4.534, 0.873, 7.03], [-6.045, 3.49, 7.03], [-1.511, 0.873, 7.03], [-3.022, 3.49, 7.03], [-13.601, 0.873, 7.03], [0.0, 3.49, 7.03], [-12.09, 0.0, 8.648], [-13.601, 2.618, 8.648], [-9.068, 0.0, 8.648], [-10.579, 2.618, 8.648], [-6.045, 0.0, 8.648], [-7.556, 2.618, 8.648], [-3.022, 0.0, 8.648], [-4.534, 2.618, 8.648], [0.0, 0.0, 8.648], [-1.511, 2.618, 8.648], [-12.089, 1.746, 10.245], [-13.599, 4.363, 10.253], [-9.068, 1.745, 10.252], [-10.579, 4.363, 10.242], [-6.044, 1.743, 10.262], [-7.554, 4.362, 10.259], [-3.018, 1.745, 10.269], [-4.534, 4.362, 10.271], [0.0, 1.744, 10.263], [-1.51, 4.361, 10.263], [-10.579, 0.872, 10.242], [-12.089, 3.489, 10.245], [-7.553, 0.873, 10.259], [-9.068, 3.49, 10.252], [-4.534, 0.873, 10.271], [-6.044, 3.492, 10.262], [-1.51, 0.874, 10.263], [-3.018, 3.49, 10.269], [-13.599, 0.872, 10.254], [0.0, 3.491, 10.263], [-12.093, -0.0, 11.858], [-13.595, 2.618, 11.846], [-9.071, -0.0, 11.84], [-10.573, 2.617, 11.864], [-6.052, 0.0, 11.917], [-7.567, 2.617, 11.852], [-3.02, -0.0, 11.865], [-4.526, 2.618, 11.866], [0.019, -0.0, 11.859], [-1.498, 2.618, 11.916], [-12.088, 1.74, 13.435], [-13.564, 4.371, 13.423], [-9.093, 1.75, 13.43], [-10.574, 4.36, 13.414], [-6.062, 1.751, 13.432], [-7.591, 4.342, 13.502], [-3.007, 1.736, 13.5], [-4.543, 4.348, 13.52], [0.042, 1.715, 13.54], [-1.493, 4.368, 13.436], [-10.574, 0.874, 13.414], [-12.088, 3.495, 13.435], [-7.591, 0.893, 13.502], [-9.093, 3.485, 13.43], [-4.543, 0.887, 13.519], [-6.062, 3.484, 13.432], [-1.493, 0.868, 13.436], [-3.007, 3.499, 13.5], [-13.564, 0.864, 13.423], [0.042, 3.52, 13.54], [-10.85, 2.618, 15.08], [-6.191, 2.618, 15.552], [-16.52, 2.618, 15.153], [-11.737, 5.235, 15.148], [-6.166, 5.236, 15.142], [-16.457, 5.236, 15.552], [-8.624, 3.949, 15.546], [-3.774, 3.934, 15.602], [-14.001, 3.899, 15.566], [-8.623, 1.286, 15.546], [-3.775, 1.302, 15.602], [-14.0, 1.338, 15.566], [-7.93, 2.618, 17.809], [-2.881, 2.618, 17.785], [-12.864, 2.618, 17.699], [-7.84, 5.236, 17.77], [-2.877, 5.236, 17.871], [-12.999, 5.236, 17.772], [-10.415, 3.942, 17.662], [-5.384, 3.936, 17.81], [-15.486, 3.915, 17.789], [-10.415, 1.295, 17.662], [-5.384, 1.3, 17.81], [-15.486, 1.322, 17.788], [-9.522, 2.619, 20.112], [-4.484, 2.619, 20.112], [-14.559, 2.619, 20.112], [-9.522, 5.236, 20.112], [-4.484, 5.236, 20.112], [-14.559, 5.236, 20.112], [-12.04, 3.928, 20.112], [-7.003, 3.928, 20.112], [-17.078, 3.928, 20.112], [-12.04, 1.31, 20.112], [-7.003, 1.31, 20.112], [-17.078, 1.31, 20.112], [-11.152, 2.619, 22.42], [-6.114, 2.619, 22.42], [-16.189, 2.619, 22.42], [-11.152, 5.236, 22.42], [-6.114, 5.236, 22.42], [-16.189, 5.236, 22.42], [-8.633, 3.928, 22.42], [-3.596, 3.928, 22.42], [-13.671, 3.928, 22.42], [-8.633, 1.31, 22.42], [-3.596, 1.31, 22.42], [-13.671, 1.31, 22.42]]}, "work_of_adhesion_is_capped": "The calculated work to part is larger than the metal's own work of cohesion, so the work of adhesion is the latter. The work to part is the interface's, and a margin of under about 0.1 J/m² doesn't settle which would break first.", "run_times": ["search of a film's placings with PET-MAD (138 atoms): 85 s on 16 vCPUs (AMD EPYC).", "r²SCAN+rVV10 relaxation of a slab, 5 runs (48 to 138 atoms): 40 to 482 s each on 16 vCPUs (AMD EPYC, Intel Xeon)."]}